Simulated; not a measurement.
{"property": "core-level binding energies and their shifts (XPS)", "surface": "bare Cu(111)", "species": "POCl3 (phosphoryl chloride), adsorbed whole. Its O is bonded to 1 Cu of the surface.", "structure_from": "r²SCAN+rVV10 in our DFT code relaxed it, after a search with a learned potential. It's the lowest structure found in which the adsorbate stays whole, but the search also met a lower product of a reaction. In that functional it lies at -0.59 eV from the clean slab and the free adsorbate.", "series": ["Core levels after adsorption of compounds of P on bare Cu(111), changing the ligands", "Core levels after adsorption of POCl3 on the metals, nitrides and oxides that meet in selective deposition, changing the surface"], "slab": "The slab was cut from the bulk crystal, with 4 atomic layers. The lowest 2 are held at the bulk's places. Here its cell has 64 Cu, P, O and 3 Cl in all, on 0.88 nm², which makes 1.14 of the added species per nm².", "definition": "A binding energy is the energy that takes one electron out of that atom's core shell, with the other electrons relaxed and the nuclei held, as in the main line of an X-ray photoelectron spectrum (XPS). It counts from the Fermi level. For a shift from a gas, the clean face's work function is added. A shift is this line less the other, so that a positive one is a higher binding energy. Its initial-state part is the change in the depth of the shell's Kohn–Sham level without a hole, and its final-state part is the rest, which is negative where the hole is better screened. Satellites, multiplets and vibrations are left out.", "method": "Plane-wave PAW DFT in VASP 6.6.1, in r²SCAN, RPBE and PBEsol, all on that one structure, with a cutoff of 450 eV, real-space projectors, Gaussian smearing of 0.15 eV, a shifted 4×4 mesh, and the Coulomb kernel cut off across the vacuum. The PAW files are Cu, P_GW, O and Cl_GW. Each energy is the difference of two self-consistent total energies, with and without the hole (ΔSCF). The hole is spherical and has no spin, and the rest of the core is frozen. The runs have no spin. The electron goes to the Fermi level. Our own classical correction, for a charge and its mirror image with the calculated dipole, takes out the repulsion of the hole's periodic images. Charges are Bader's, from critic2, and count the hole's own. They're only a rough guide to a shift, since a hole makes its atom's basin swell, and the border between two atoms of one element moves easily. So a species' gain of Bader electrons overstates what the hole draws from the slab, most of all where its atom is bonded to the surface. A bond here is a distance within about 0.4 Å of the sum of two covalent radii.", "scale": "The calculation gives only differences, so each functional is made to match one measured line of each element, which no shift depends on: P 2p3/2 at 137.04 eV in PH3 gas (our estimate from the 136.87 eV of Perry et al., 1974, on a later calibration); O 1s at 539.9 eV in H2O gas (as given by Ozaki et al., 2016); Cl 2p3/2 at 207.39 eV in HCl gas (as given by Beach, 1985); Cu 2p3/2 at 932.7 eV from the Fermi level in copper (as given by the X-Ray Data Booklet).", "known_errors": "Our lab check was on faces of metals, clean and with atoms or small molecules. r²SCAN missed 19 measured shifts of the substrate's own top atoms by 0.07 eV on average, or 20% of their mean size (RPBE by 0.06 eV and PBEsol by 0.06 eV), and by 0.1 at most, and had the right sign in 15 of the 15 of 0.2 eV or more. It missed 34 binding energies by 0.20 eV on average, or 0.05% (RPBE by 0.26 eV and PBEsol by 0.27 eV), and by 0.7 at most. In a change of those from one species or surface to another it missed by 0.29 eV, or 23% of the changes' mean size. That met our own marks. It had no case like this one, with such a species on this sort of substrate, so these values' errors may be larger. On the molecules by which we chose the PAW files, r²SCAN's shifts differed on average from those of all-electron PySCF, whose whole core relaxes, by 0.25 eV for P (7%; 6 molecules; 0.10 eV in the final-state part alone), 0.03 eV for O (2%; 8 molecules; 0.05 eV in the final-state part alone), 0.09 eV for Cl (3%; 7 molecules; 0.03 eV in the final-state part alone) and 0.09 eV for Cu (16%; 3 molecules; 0.10 eV in the final-state part alone). In tests on Al, Cu or Ru, a line moved by 0.02 eV on average and 0.07 at most with the holes twice as far apart, at the same coverage (6 holes, in PBEsol); by 0.01 eV on average and 0.02 at most with a finer k-mesh (6 holes, in PBEsol); by 0.04 eV on average and 0.14 at most with a cutoff of 600 eV and exact projectors (6 holes, in r²SCAN). At the top of a tall species the holes' distance moved one by 0.11 eV. No thicker slab of a metal was tested. No shift of a surface species from a free molecule was checked against measurements, and such a one also has the error of the face's vacuum level. The lines are for this coverage, and include the field of the species in the other cells. In three PBEsol tests outside metals, a quarter of the coverage moved a line by 0.14 to 0.37 eV, or 14 to 27% of the species' change to the vacuum level. A line also depends on its structure: bonds 0.02 Å shorter moved one molecule's Hf 4f by 0.22 eV.", "substrate": {"about": "Its own lines are of a hole in a supercell of 64 atoms of the bulk crystal, at the slab's calculated lattice. The scales' crystals have lattices of their own, so even a pure metal's line can differ a little from the one that sets its scale.", "binding_energy_eV": {"Cu 2p3/2": {"r²SCAN": 932.8, "RPBE": 932.81, "PBEsol": 932.81}}, "clean_face's_work_function_eV": {"r²SCAN": 4.85, "RPBE": 4.61, "PBEsol": 4.92}, "work_function_with_the_species_in_r²SCAN_eV": 3.7}, "lines": [{"line": "P 2p3/2", "atom": "P1", "which_is": "P in POCl3, bonded to O and 3 Cl", "atoms_like_it_with_itself": 1, "bond_lengths_ang": {"O": [1.47], "Cl": [1.99, 1.99, 2.0]}, "height_over_the_clean_face's_outermost_heavy_atom_ang": 3.3, "binding_energy_eV": {"r²SCAN": 133.71, "RPBE": 133.38, "PBEsol": 133.4}, "shifts": [{"from": "free POCl3's P bonded to O and 3 Cl", "eV": {"r²SCAN": -2.45, "RPBE": -2.68, "PBEsol": -2.41}, "initial-state_part_in_r²SCAN_eV": 1.28, "final-state_part_in_r²SCAN_eV": -3.73}], "in_r²SCAN": {"bader_charge_without_and_with_the_hole_e": [3.04, 1.82], "species'_gain_of_bader_electrons_with_the_hole": 1.07, "correction_for_the_hole's_images_already_included_eV": -0.01}}, {"line": "O 1s", "atom": "O2", "which_is": "O in POCl3, bonded to P, and to Cu of the surface", "atoms_like_it_with_itself": 1, "bond_lengths_ang": {"P": [1.47], "surface Cu": [2.2]}, "height_over_the_clean_face's_outermost_heavy_atom_ang": 2.3, "binding_energy_eV": {"r²SCAN": 532.0, "RPBE": 531.81, "PBEsol": 531.93}, "shifts": [{"from": "free POCl3's O bonded to P", "eV": {"r²SCAN": -1.07, "RPBE": -1.39, "PBEsol": -1.16}, "initial-state_part_in_r²SCAN_eV": 1.55, "final-state_part_in_r²SCAN_eV": -2.62}], "in_r²SCAN": {"bader_charge_without_and_with_the_hole_e": [-1.41, -0.86], "species'_gain_of_bader_electrons_with_the_hole": 0.7, "correction_for_the_hole's_images_already_included_eV": 0.0}}, {"line": "Cl 2p3/2", "atom": "Cl3", "which_is": "Cl in POCl3, bonded to P", "atoms_like_it_with_itself": 3, "bond_lengths_ang": {"P": [1.99]}, "height_over_the_clean_face's_outermost_heavy_atom_ang": 3.3, "binding_energy_eV": {"r²SCAN": 200.49, "RPBE": 200.32, "PBEsol": 200.34}, "shifts": [{"from": "free POCl3's Cl bonded to P", "eV": {"r²SCAN": -1.87, "RPBE": -2.14, "PBEsol": -1.91}, "initial-state_part_in_r²SCAN_eV": 1.1, "final-state_part_in_r²SCAN_eV": -2.97}], "in_r²SCAN": {"bader_charge_without_and_with_the_hole_e": [-0.56, 0.01], "species'_gain_of_bader_electrons_with_the_hole": 0.88, "correction_for_the_hole's_images_already_included_eV": 0.0}}, {"line": "Cu 2p3/2", "atom": "Cu4", "which_is": "surface Cu bonded to 9 Cu, and to O of the species", "atoms_like_it_with_itself": 1, "bond_lengths_ang": {"Cu": "2.54 to 2.55", "species O": [2.2]}, "height_over_the_clean_face's_outermost_heavy_atom_ang": 0.1, "binding_energy_eV": {"r²SCAN": 932.46, "RPBE": 932.46, "PBEsol": 932.46}, "shifts": [{"from": "the substrate's own line", "eV": {"r²SCAN": -0.34, "RPBE": -0.35, "PBEsol": -0.35}, "initial-state_part_in_r²SCAN_eV": -0.38, "final-state_part_in_r²SCAN_eV": 0.04}], "in_r²SCAN": {"bader_charge_without_and_with_the_hole_e": [0.14, 0.64], "correction_for_the_hole's_images_already_included_eV": 0.0}}], "agreement_of_the_functionals": {"shifts_whose_sign_they_agree_on": 4, "shifts_whose_sign_they_disagree_on": 0, "their_mean_span": "0.22 eV, or 15% of the shifts' mean size"}, "clean_face's_top_atoms'_binding_energies_in_r²SCAN_eV": ["Cu bonded to 9 Cu, 0.0 Å deep: 932.48", "Cu bonded to 12 Cu, 2.0 Å deep: 932.77"], "structure": {"about": "In Å, with z along the outward normal. The atoms with lines are numbered, and the rest of the species and the slab's nearest atoms follow.", "cell_ang": [[10.07, 0.0, 0.0], [-5.035, 8.721, 0.0], [0.0, 0.0, 22.0]], "atoms": ["P1 0.00 0.00 0.00", "O2 -0.88 0.53 -1.05", "Cl3 0.18 -1.98 -0.03", "Cu4 -0.79 0.44 -3.25", "Cl -0.64 0.44 1.84", "Cl 1.87 0.69 -0.08", "Cu -2.03 1.16 -5.34", "Cu -2.06 2.64 -3.35", "Cu 0.48 -1.76 -3.36", "Cu 1.75 0.44 -3.36", "Cu 0.48 2.64 -3.35", "Cu -3.33 0.44 -3.35", "Cu -2.06 -1.75 -3.35", "Cu -0.78 -1.01 -5.35", "Cu 0.47 1.16 -5.35"]}, "run_times": ["the ground state of a slab in VASP, in PBEsol and then RPBE and then r²SCAN (69 atoms): 2,541 s on 16 vCPUs (AMD EPYC).", "a core hole of a slab in VASP, in PBEsol and then RPBE and then r²SCAN, 4 runs (69 atoms): 2,341 to 2,834 s each on 16 vCPUs (AMD EPYC)."]}